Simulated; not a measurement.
{"formula": "AgAu2O4", "space_group": "I4_1/a", "property": "effective masses", "method": {"name": "r²SCAN without spin–orbit coupling or phonons, as the bare bands' conductivity masses, averaged over each edge's carriers at 300 K", "program": "The DFT code and BoltzTraP2 26.3.1", "known_error": "We have no test on magnets or on bands as narrow as its electrons', whose masses depend strongly on the functional, and whose real carriers often hop as small polarons."}, "notes": ["A carrier's mass is the harmonic mean over directions.", "The distance to the next band is the least at one k-point, among the states within 0.1 eV of the edge.", "A density-of-states mass is that of one band with both spins which would hold as many carriers.", "Spin–orbit coupling on its heavy atoms can change the masses markedly.", "The moments are held in their order, which a real crystal may have lost at 300 K. Another order, even of nearly the same energy, can halve or double a heavy mass.", "Coordinates of k are in the reciprocal axes of the conventional cell.", "The remaining notes are on the crystal's structure and ground state.", "r²SCAN can choose the wrong magnetic order, or give one to a crystal that really has none."], "caution": "Some of these results are doubtful; see the notes after them.", "values": {"electron_mass_mₑ": 4.2, "electron_masses_by_direction_mₑ": {"in the ab plane": 3.3, "along c": 8.8}, "electron_density_of_states_mass_mₑ": 5.1, "effective_density_of_conduction_states_at_300_K_per_cm3": 2.9e+20, "conduction_bottom_at": "near k = (0, 0, 0.57)", "distance_to_the_next_conduction_band_of_its_spin_eV": 0.0, "distance_to_the_conduction_bottom_of_the_other_spin_eV": 1.09, "hole_mass_mₑ": 2.1, "hole_masses_by_direction_mₑ": {"in the ab plane": 1.6, "along c": 6.6}, "hole_density_of_states_mass_mₑ": 3.9, "effective_density_of_valence_states_at_300_K_per_cm3": 2e+20, "valence_top_at": "zone-boundary point k = (0.5, 0, 0.5)", "distance_to_the_next_valence_band_of_its_spin_eV": 0.14, "distance_to_the_valence_top_of_the_other_spin_eV": 0.25}, "structure": {"origin_choice": 2, "cell": {"a": 5.854, "c": 10.6}, "sites": [["Ag", "4a", 0, 0.25, 0.125], ["Au", "8d", 0, 0, 0.5], ["O", "16f", 0.1891, 0.0405, 0.344]], "relaxed_in": "r²SCAN", "starting_structure": "a calculated one from the Open Quantum Materials Database"}, "ground_state": {"method": "r²SCAN", "program": "dft", "energy_above_hull_meV_per_atom": 0, "magnetic_order": "ferromagnetic"}, "notes_on_the_results": {"notes": ["HSE06 puts the conduction bottom at Γ, so the electrons' masses may differ from these.", "The gap of these bands, 0.32 eV, is well under HSE06's, 1.34, so their edges may be other states than the real ones, or have other shapes.", "The remaining notes are on the crystal's structure and ground state.", "Without a U, the gap in r²SCAN of a compound with moments on an open d shell can be several times too narrow."]}, "run_times": {"this_property": ["r²SCAN single point with band energies, 7 runs (14 atoms, 256 k-points, spin-polarised): from 9 s (bands at 1 k-point) to 41 s (bands at 289 k-points) on 16 vCPUs (AMD EPYC), summing to 2.9 min.", "BoltzTraP2, band interpolation and Boltzmann transport (14 atoms, 5 bands, 573 irreducible k-points): 25 s on 4 vCPUs (AMD EPYC).", "Together these used 48 vCPU-minutes."]}}